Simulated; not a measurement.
{"step": "Al(N(CH3)2)(C2H5)2* → Al(N(CH3)2)(C2H5)* + C2H5*", "face": "Al₃Ta(110)", "about": "Part of a network of reactions for the thermal atomic layer deposition of Al3Ta on itself. The slab was cut from the crystal at rev-vdW-DF2's lattice (a = 3.846, c = 8.550 Å), and is 8.1 Å thick, with its lowest 57% of atoms held and Al outermost. In rev-vdW-DF2 it had the lowest surface energy of 23 endings of 9 low-index faces that aren't polar, each in its smallest cell, at chemical potentials midway between those of the film's equilibria with its two neighbouring solids. In rev-vdW-DF2's tests of this slab with Cl, CO and an adatom, a finer k-mesh than the energies' moved an energy of adsorption by up to 0.01 eV (0.7%), a wider cell (where the site was the same) by 0.01 eV (0.6%), and more held layers by 0.04 eV (2.3%), where the percentages are of those energies' mean size.", "method": "Plane-wave PAW DFT in our DFT code. rev-vdW-DF2 made the structures and vibrations, from starts that learned potentials proposed, and r²SCAN+rVV10, optB88-vdW and RPBE are single points on those structures. optB88-vdW is close kin to rev-vdW-DF2, so their agreement shows little, and RPBE has no dispersion, so it binds large fragments too weakly. A star marks what is adsorbed. Each fragment is alone in its cell on a clean face, where a film that grows is crowded and rough. Energies are electronic, with no zero-point energy unless they say so. The slab is Al66Ta18, with its lowest 48 atoms held, in a cell of 1.40 nm² by 27.5 Å, with a dipole correction. Its k-mesh is 2×2 shifted for structures and 3×3 for energies, which are extrapolated from a Gaussian smearing of 0.2 eV. Each energy had a search for lower electronic states. rev-vdW-DF2's also tested for a magnet, and the other methods have spin only where it found one. Wavenumbers are with the slab held still, so by the reduced mass the stretch of a bond to one of its atoms is too low, by up to about half where that atom is much the lighter. Reactants and products are each at their lowest found, and apart, from runs that aren't among those timed here. Free molecules and solids were relaxed in rev-vdW-DF2 too, in cells and meshes of their own, and each method has one cutoff for them and the slab. Atoms count as bonded within 1.22 times the sum of their covalent radii plus 0.1 Å, and hollows of different stacking aren't told apart.", "search": "The learned potential PET-MAD began 18 scans and 40 guesses with the bonds half made, and refined the lowest, which it also tried at 24 other places. Another learned potential climbed from 32 copies of the lowest tops. DFT tried 2 of the lowest paths, and a lower one may exist. Moves between sites and conformers are taken to be faster than the step. One calculator jumped between all these structures, which is the likely cause of any warning on its trajectory's energy.", "known_errors": ["Against 15 barriers of small molecules on Ru, Rh, Ir and NiAl, derived from measurements (three are those of functionals that match molecular beams, one of them RPBE), the mean absolute error was 0.41 eV (46% of the mean size) in rev-vdW-DF2, 0.50 (55%) in r²SCAN+rVV10, 0.35 (39%) in optB88-vdW and 0.16 (18%) in RPBE. On average rev-vdW-DF2 put the 7 from the gas 0.56 eV (77%) too low, the 5 splittings on the surface 0.29 eV (31%) too low and the 3 recombinations 0.28 eV (22%) too high. In rev-vdW-DF2, 29 differences between them of over 0.2 eV (0.87 on average) were 58% off, and 86% had the right sign. So rev-vdW-DF2 missed our pass mark (0.2 eV and 25%, with differences under 50% off and 85% right in sign). RPBE met it. Trends between faces are barely tested. No measured case had a halogen, a precursor or a large ligand, or was on Mo or a silicide.", "In all 26 whole reactions that were checked against tabulated enthalpies (of metal halides, carbonyls and RuO₄), all four methods put the way from the gaseous precursor to the film too far uphill, by a mean 1.6 to 1.9 eV a molecule (47% to 57% of the mean size). Their spread doesn't show this error, and how it's shared among the steps is unknown.", "A random 162 steps were searched again on PET-MAD alone, about three times as hard and from another seed. In rev-vdW-DF2 its top was over 0.1 eV lower (about 14% of a typical barrier) in 24, and that much higher in 11. Only 10 of the lower ones were converged saddles that lead to the products, and those were at most 0.5 eV lower.", "As a test of the program alone, VASP made r²SCAN+rVV10 single points on the same structures for 1099 steps of smaller fragments without spin. Its barriers differed from our DFT code's by a mean 0.004 eV (0.6% of their mean size), and by at most 0.03."], "outcome": "In DFT a rough band between a minimum of the reactants and one of the products showed no saddle above both, so the top is the highest minimum on it.", "top_above_the_reactants_eV": {"rev-vdW-DF2": 0.15, "r²SCAN+rVV10": 0.17, "optB88-vdW": 0.15, "RPBE": 0.04, "range": "0.13 eV, 102% of their mean size (0.02 eV without RPBE)"}, "top_above_the_free_molecule_eV": {"rev-vdW-DF2": -1.96, "r²SCAN+rVV10": -2.17, "optB88-vdW": -1.95, "RPBE": -0.51, "range": "1.66 eV, 101% of their mean size (0.22 eV without RPBE)", "signs": "agree"}, "reaction_energy_eV": {"rev-vdW-DF2": 0.07, "r²SCAN+rVV10": 0.19, "optB88-vdW": 0.05, "RPBE": -0.21, "range": "0.40 eV, 308% of their mean size (0.14 eV without RPBE)", "signs": "differ, but only by RPBE's"}, "rates": {"about": "By transition-state theory, at kT/h over the highest in free energy of the top and the two sides, with no tunnelling, diffusion or count of equivalent paths. Where two fragments meet, a constant is per site, and is to be multiplied by both coverages. The adsorbate's atoms vibrate harmonically on a rigid slab, with imaginary modes and those under 50 cm⁻¹ raised to that, which understates the entropy of what is loosely bound.", "°C": [200, 300, 400], "forward": {"rev-vdW-DF2_zero_point_change_to_the_top_eV": -0.01, "rev-vdW-DF2_prefactor_over_the_top_at_300_°C_per_s": "4.3e+13", "log10_rate_constant_per_s": {"rev-vdW-DF2": [12.1, 12.4, 12.7], "r²SCAN+rVV10": [11.8, 12.2, 12.5], "optB88-vdW": [12.0, 12.4, 12.7], "RPBE": [13.0, 13.1, 13.1], "range": [1.2, 0.9, 0.6], "range_without_RPBE": [0.3, 0.2, 0.2]}}, "backward": {"rev-vdW-DF2_zero_point_change_to_the_top_eV": 0.02, "rev-vdW-DF2_prefactor_over_the_top_at_300_°C_per_s": "2.1e+12", "log10_rate_constant_per_s": {"rev-vdW-DF2": [11.3, 11.5, 11.7], "r²SCAN+rVV10": [12.3, 12.4, 12.4], "optB88-vdW": [11.1, 11.3, 11.5], "RPBE": [9.2, 9.7, 10.0], "range": [3.1, 2.7, 2.4], "range_without_RPBE": [1.2, 1.1, 0.9]}}, "from_the_gas": {"about": "Of an ideal gas that is trapped at every collision, and then either leaves or takes this step, on 15 sites a nm².", "collisions_per_site_and_s_at_10_Pa": [7100.0, 6500.0, 6000.0], "log10_chance_per_collision": {"rev-vdW-DF2": [0.0, 0.0, 0.0], "r²SCAN+rVV10": [0.0, 0.0, 0.0], "optB88-vdW": [0.0, 0.0, 0.0], "RPBE": [-1.8, -2.6, -3.1], "range": [1.8, 2.6, 3.1], "range_without_RPBE": [0.0, 0.0, 0.0]}}}, "in_rev-vdW-DF2": {"apart": {"Al(N(CH3)2)(C2H5)2*": "Al to 2 Al and 1 Ta; C to 1 Al; N to 1 Al", "Al(N(CH3)2)(C2H5)*": "Al to 4 Al and 1 Ta; N to 1 Al", "C2H5*": "C to 1 Al"}, "along_the_path": {"before": {"eV_against_the_top_on_the_structures_mesh": 0.0, "parting_Al1–C2_Å": 2.31, "bonded": "Al to 3 Al and 1 Ta; C to 1 Al; N to 1 Al"}, "top": {"eV_against_the_top_on_the_structures_mesh": 0.0, "parting_Al1–C2_Å": 2.31, "bonded": "Al to 3 Al and 1 Ta; C to 1 Al; N to 1 Al"}, "after": {"eV_against_the_top_on_the_structures_mesh": -0.21, "parting_Al1–C2_Å": 3.09, "bonded": "Al to 4 Al and 1 Ta; C to 1 Al; N to 1 Al"}}, "at_the_top": {"bonds_to_the_slab_Å": {"Al1–Al(s)": [2.73, 2.91, 3.09], "Al1–Ta(s)": [2.86], "C2–Al(s)": [2.2], "N20–Al(s)": [2.02]}, "own_bonds_Å": {"Al1–C2": 2.31, "C2–C5": 1.53, "Al1–C9": 2.01, "C9–C12": 1.54, "Al1–N20": 2.03, "C16–N20": 1.48, "N20–C21": 1.48}, "bader_charge_e": -0.76, "bader_charges_e": {"Al1": 1.73, "C2": -0.82, "C5": 0.04, "C9": -0.63, "C12": 0.03, "C16": 0.29, "N20": -1.48, "C21": 0.29}, "work_function_eV": {"clean": 4.01, "with_it": 3.6}, "d_band_centre_of_the_bonded_atoms_when_clean_eV": 0.47, "largest_move_of_a_slab_atom_Å": 0.17, "wavenumbers_cm-1": "43 60 63 70 90 92 130 153 158 180 197 210 220 221 242 265 272 288 330 351 353 437 476 488 547 589 881 884 895 933 957 980 985 1020 1071 1092 1134 1172 1177 1200 1207 1212 1359 1360 1375 1379 1383 1410 1414 1426 1435 1441 1445 1446 1455 1460 2802 2868 2870 2895 2903 2910 2918 2933 2945 2954 2965 2966 2974 2980 2996 3010", "structure_Å": "Al1 0.00 0.00 1.61; C2 0.96 1.97 2.35; H3 0.94 3.02 1.98; H4 0.01 1.97 2.92; C5 2.14 1.87 3.33; H6 2.24 2.78 3.94; H7 3.10 1.73 2.80; H8 2.03 1.02 4.01; C9 -1.56 -0.03 2.88; H10 -2.08 -1.00 2.73; H11 -2.29 0.72 2.52; C12 -1.31 0.19 4.38; H13 -0.57 -0.52 4.79; H14 -0.92 1.20 4.59; H15 -2.23 0.08 4.97; C16 0.41 -2.65 2.88; H17 0.95 -3.61 2.84; H18 0.31 -2.33 3.93; H19 -0.60 -2.82 2.47; N20 1.13 -1.62 2.08; C21 2.45 -1.41 2.70; H22 3.05 -2.34 2.67; H23 3.00 -0.62 2.18; H24 2.34 -1.12 3.76; Ta(s) -0.23 -0.11 -1.24; Al(s) -1.62 2.02 -0.08; Al(s) 1.19 -2.22 0.15; Al(s) 1.18 1.99 0.17"}}, "notes": ["Another path has a saddle in rev-vdW-DF2, at +0.30 eV from this top.", "No barrier was sought between the gas and its adsorbed state."], "run_times": ["a search for a fragment's poses with the learned potential PET-MAD (108 atoms): 980 s on 16 vCPUs (AMD EPYC).", "a search for a step's saddles with the learned potential PET-MAD (108 atoms): 3,752 s on 16 vCPUs (Intel Xeon).", "rev-vdW-DF2 search for a saddle and its ends in our DFT code, with the learned potential PET-MAD choosing the steps (108 atoms): 1,254 s on 16 vCPUs (AMD EPYC).", "rev-vdW-DF2 relaxation of a slab in our DFT code (84 atoms): 35 s on 16 vCPUs (AMD EPYC).", "rev-vdW-DF2 single point on a slab in our DFT code, with a search for lower electronic states, 3 runs (84 to 108 atoms): 17 to 823 s each on 16 vCPUs (AMD EPYC, Intel Xeon).", "r²SCAN+rVV10 single point on a slab in our DFT code, with a search for lower electronic states, 2 runs (84 to 108 atoms): 101 to 163 s each on 16 vCPUs (AMD EPYC).", "optB88-vdW single point on a slab in our DFT code, with a search for lower electronic states, 2 runs (84 to 108 atoms): 38 to 66 s each on 16 vCPUs (AMD EPYC).", "RPBE single point on a slab in our DFT code, with a search for lower electronic states, 2 runs (84 to 108 atoms): 43 to 53 s each on 16 vCPUs (AMD EPYC).", "searches for saddles and their ends with a learned potential, and not DFT (108 atoms): 37 s on one shared H100.", "rev-vdW-DF2 force constants of an adsorbate by finite differences in our DFT code, 4 runs (108 atoms): 603 to 2,417 s each on 16 vCPUs (AMD EPYC, Intel Xeon)."]}